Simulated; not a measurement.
{"formula": "BN", "space_group": "Fmm2", "property": "infrared spectrum", "method": {"name": "r²SCAN+rVV10, from the harmonic vibrations at Γ and the Born charges, with the response to a field in r²SCAN", "program": "dft", "known_error": "In our tests of r²SCAN on 200 measured infrared and Raman lines of 41 crystals, half of the frequencies were within 1.6% and nine in ten within 7%, soft ones worst, but no intensity was compared with a measurement."}, "notes": ["The lines are at their harmonic, transverse frequencies. Stability away from Γ wasn't calculated. Intensities are areas, averaged over directions and for a mole of the formula as it's written. A relative one has the largest as 100. Brackets give the direction of the field that is absorbed. Only the main shares of the kinetic energy are given.", "The remaining notes are on the crystal's structure and ground state.", "The gap in r²SCAN+rVV10 is typically 20 to 30% too narrow, by our tests."], "caution": "Some of these results are doubtful; see the notes after them.", "values": {"infrared_active_lines": 3, "strongest_line_cm-1": 1372, "its_intensity_km_per_mol": 1177, "total_intensity_km_per_mol": 2440, "highest_polar_longitudinal_frequency_cm-1": 1622, "lines": [{"frequency_cm-1": 768, "symmetry": "B2 (∥ b)", "relative_intensity": 8, "raman_active": true, "kinetic_energy": "B 56%, N 44%"}, {"frequency_cm-1": 1372, "symmetry": "A1 (∥ c)", "relative_intensity": 100, "raman_active": true, "kinetic_energy": "B 56%, N 44%"}, {"frequency_cm-1": 1372, "symmetry": "B1 (∥ a)", "relative_intensity": 100, "raman_active": true, "kinetic_energy": "B 56%, N 44%"}]}, "measured": ["Measured on BN (cubic, F-43m): zone-centre LO phonon 1305 cm⁻¹ (zero-pressure intercept of linear pressure fit, Raman spectroscopy).", "Measured on BN (cubic, F-43m): zone-centre LO phonon 1305 cm⁻¹ (polycrystal, Raman scattering)."], "structure": {"cell": {"a": 2.502, "b": 6.586, "c": 4.327}, "sites": [["B", "4a", 0, 0, 0], ["N", "4a", 0, 0, 0.3335]], "relaxed_in": "r²SCAN+rVV10", "starting_structure": "a calculated one from the Materials Project"}, "ground_state": {"method": "r²SCAN+rVV10", "program": "dft", "energy_above_hull_meV_per_atom": 0, "magnetic_order": "none"}, "notes_on_the_results": {"notes": ["By symmetry, the optical modes are A1 + B1 + B2, seen in both Raman and infrared spectra.", "The second strongest line, at 1372 cm⁻¹, is 100% as strong as the strongest, so a small error could make them change places.", "The Born charges, as means over directions and each element's atoms, are 2.06 for B and −2.06 for N.", "In this method a strain lowers the structure's energy, so it is mechanically unstable, and these values are for it undistorted."]}, "run_times": {"this_property": ["r²SCAN+rVV10 finite-difference Γ-point phonons with their ground state (2 atoms, 480 k-points): 31 s on 4 vCPUs (AMD EPYC).", "r²SCAN DFPT permittivity and Born charges with their ground state (2 atoms, 480 k-points, 2,240-point k-mesh for the field's response in a reduced basis): 49 s on 4 vCPUs (AMD EPYC).", "Together these used 5.3 vCPU-minutes."]}}